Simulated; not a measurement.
{"series": "on bare Ge(100), with buckled dimers (p(2×2)): Ti(NMe₂)₄ loses one NMe₂ after another, the first as it arrives from the gas", "what_changes": "the number of ligands already lost", "about": "These values are gathered from the members' own records, and the series may have further members that aren't given here. A pair of members is compared in the methods that have both. The methods disagree on it if two put it in opposite orders, each by more than any stated margin, and it's otherwise too close to tell if one is within that margin. Signs are counted likewise. A percentage is null where the mean size is within the margin. Agreement between methods doesn't show that they're right.", "quantities": [{"quantity": "the barrier from the lowest earlier minimum on the surface to the saddle, in eV", "methods_and_checks": [{"for": ["0"], "about": "Plane-wave PAW DFT on slabs in the DFT code, with no zero-point terms. A learned potential proposed the structures, r²SCAN+rVV10 converged them, and any other method is a single point on those. This sort of step missed our check against measurements. Against 2 measured activation energies of water's and methanol's sticking on Si(001), with zero-point terms added, r²SCAN+rVV10 was off by 0.45 eV on average (123% of their mean size), and too low in each. On the same structures the error was 0.27 eV (74%) in HSE06-D3(BJ), 0.33 eV (92%) in rev-vdW-DF2, 0.15 eV (40%) in RPBE. An apparent activation energy of sticking is only a rough measure of the saddle's energy from the gas. No precursor was checked. RPBE has no dispersion term, so can put a state that dispersion binds, as it does a large adsorbed molecule, far too high. The methods' agreement is therefore also counted without it."}, {"for": ["1"], "about": "Plane-wave PAW DFT on slabs in the DFT code, with no zero-point terms. A learned potential proposed the structures, r²SCAN+rVV10 converged them, and any other method is a single point on those. This sort of step hasn't been checked against measurements. Where 17 of our saddles' energies from the gas were set against experiments, mostly for small molecules on silicon and metals, r²SCAN+rVV10 was off by 0.38 eV on average (70% of their mean size), and too low in 16. On the same structures the error was 0.30 eV (55%) in rev-vdW-DF2, 0.28 eV (51%) in RPBE. RPBE has no dispersion term, so can put a state that dispersion binds, as it does a large adsorbed molecule, far too high. The methods' agreement is therefore also counted without it."}], "members": [{"member": "0", "r²SCAN+rVV10": 0.25, "HSE06-D3(BJ)": 0.21, "rev-vdW-DF2": 0.27, "RPBE": 0.34}, {"member": "1", "r²SCAN+rVV10": 3.1, "HSE06-D3(BJ)": 3.25, "rev-vdW-DF2": 2.77, "RPBE": 3.02}], "agreement": {"margin": 0.03, "all methods but RPBE": {"on_each_member's_sign": {"agree": 2, "disagree": 0}, "on_each_pair's_order": {"agree": 1, "disagree": 0}}, "all methods": {"on_each_member's_sign": {"agree": 2, "disagree": 0}, "on_each_pair's_order": {"agree": 1, "disagree": 0}}, "HSE06-D3(BJ) against r²SCAN+rVV10": {"on_each_member's_sign": {"agree": 2, "disagree": 0}, "on_each_pair's_order": {"agree": 1, "disagree": 0}, "mean_difference": 0.055, "mean_absolute_difference_as_percent_of_the_mean_size": 5.7, "mean_absolute_difference_in_changes_between_members_as_percent_of_their_mean_size": 6.7}, "rev-vdW-DF2 against r²SCAN+rVV10": {"on_each_member's_sign": {"agree": 2, "disagree": 0}, "on_each_pair's_order": {"agree": 1, "disagree": 0}, "mean_difference": -0.155, "mean_absolute_difference_as_percent_of_the_mean_size": 10.4, "mean_absolute_difference_in_changes_between_members_as_percent_of_their_mean_size": 12.3}, "RPBE against r²SCAN+rVV10": {"on_each_member's_sign": {"agree": 2, "disagree": 0}, "on_each_pair's_order": {"agree": 1, "disagree": 0}, "mean_difference": 0.005, "mean_absolute_difference_as_percent_of_the_mean_size": 5.1, "mean_absolute_difference_in_changes_between_members_as_percent_of_their_mean_size": 6.0}}}, {"quantity": "the largest rise on the whole way from the reactants to the products, any desorption included, in eV", "methods_and_checks": [{"for": ["0"], "about": "Plane-wave PAW DFT on slabs in the DFT code, with no zero-point terms. A learned potential proposed the structures, r²SCAN+rVV10 converged them, and any other method is a single point on those. This sort of step missed our check against measurements. Against 2 measured activation energies of water's and methanol's sticking on Si(001), with zero-point terms added, r²SCAN+rVV10 was off by 0.45 eV on average (123% of their mean size), and too low in each. On the same structures the error was 0.27 eV (74%) in HSE06-D3(BJ), 0.33 eV (92%) in rev-vdW-DF2, 0.15 eV (40%) in RPBE. An apparent activation energy of sticking is only a rough measure of the saddle's energy from the gas. No precursor was checked. RPBE has no dispersion term, so can put a state that dispersion binds, as it does a large adsorbed molecule, far too high. The methods' agreement is therefore also counted without it."}, {"for": ["1"], "about": "Plane-wave PAW DFT on slabs in the DFT code, with no zero-point terms. A learned potential proposed the structures, r²SCAN+rVV10 converged them, and any other method is a single point on those. This sort of step hasn't been checked against measurements. Where 17 of our saddles' energies from the gas were set against experiments, mostly for small molecules on silicon and metals, r²SCAN+rVV10 was off by 0.38 eV on average (70% of their mean size), and too low in 16. On the same structures the error was 0.30 eV (55%) in rev-vdW-DF2, 0.28 eV (51%) in RPBE. RPBE has no dispersion term, so can put a state that dispersion binds, as it does a large adsorbed molecule, far too high. The methods' agreement is therefore also counted without it."}], "members": [{"member": "0", "r²SCAN+rVV10": 0.25, "HSE06-D3(BJ)": 0.21, "rev-vdW-DF2": 0.27, "RPBE": 0.88}, {"member": "1", "r²SCAN+rVV10": 3.1, "HSE06-D3(BJ)": 3.25, "rev-vdW-DF2": 2.77, "RPBE": 3.02}], "agreement": {"margin": 0.03, "all methods but RPBE": {"on_each_member's_sign": {"agree": 2, "disagree": 0}, "on_each_pair's_order": {"agree": 1, "disagree": 0}}, "all methods": {"on_each_member's_sign": {"agree": 2, "disagree": 0}, "on_each_pair's_order": {"agree": 1, "disagree": 0}}, "HSE06-D3(BJ) against r²SCAN+rVV10": {"on_each_member's_sign": {"agree": 2, "disagree": 0}, "on_each_pair's_order": {"agree": 1, "disagree": 0}, "mean_difference": 0.055, "mean_absolute_difference_as_percent_of_the_mean_size": 5.7, "mean_absolute_difference_in_changes_between_members_as_percent_of_their_mean_size": 6.7}, "rev-vdW-DF2 against r²SCAN+rVV10": {"on_each_member's_sign": {"agree": 2, "disagree": 0}, "on_each_pair's_order": {"agree": 1, "disagree": 0}, "mean_difference": -0.155, "mean_absolute_difference_as_percent_of_the_mean_size": 10.4, "mean_absolute_difference_in_changes_between_members_as_percent_of_their_mean_size": 12.3}, "RPBE against r²SCAN+rVV10": {"on_each_member's_sign": {"agree": 2, "disagree": 0}, "on_each_pair's_order": {"agree": 1, "disagree": 0}, "mean_difference": 0.275, "mean_absolute_difference_as_percent_of_the_mean_size": 21.2, "mean_absolute_difference_in_changes_between_members_as_percent_of_their_mean_size": 24.9}}}, {"quantity": "the reaction energy, in eV", "methods_and_checks": [{"for": ["0"], "about": "Plane-wave PAW DFT on slabs in the DFT code, with no zero-point terms. A learned potential proposed the structures, r²SCAN+rVV10 converged them, and any other method is a single point on those. This sort of step missed our check against measurements. Against 2 measured activation energies of water's and methanol's sticking on Si(001), with zero-point terms added, r²SCAN+rVV10 was off by 0.45 eV on average (123% of their mean size), and too low in each. On the same structures the error was 0.27 eV (74%) in HSE06-D3(BJ), 0.33 eV (92%) in rev-vdW-DF2, 0.15 eV (40%) in RPBE. An apparent activation energy of sticking is only a rough measure of the saddle's energy from the gas. No precursor was checked. RPBE has no dispersion term, so can put a state that dispersion binds, as it does a large adsorbed molecule, far too high. The methods' agreement is therefore also counted without it."}, {"for": ["1"], "about": "Plane-wave PAW DFT on slabs in the DFT code, with no zero-point terms. A learned potential proposed the structures, r²SCAN+rVV10 converged them, and any other method is a single point on those. This sort of step hasn't been checked against measurements. Where 17 of our saddles' energies from the gas were set against experiments, mostly for small molecules on silicon and metals, r²SCAN+rVV10 was off by 0.38 eV on average (70% of their mean size), and too low in 16. On the same structures the error was 0.30 eV (55%) in rev-vdW-DF2, 0.28 eV (51%) in RPBE. RPBE has no dispersion term, so can put a state that dispersion binds, as it does a large adsorbed molecule, far too high. The methods' agreement is therefore also counted without it."}], "members": [{"member": "0", "r²SCAN+rVV10": -2.46, "HSE06-D3(BJ)": -2.6, "rev-vdW-DF2": -1.76, "RPBE": 0.51}, {"member": "1", "r²SCAN+rVV10": 1.22, "HSE06-D3(BJ)": 1.33, "rev-vdW-DF2": 1.06, "RPBE": 1.18}], "agreement": {"margin": 0.03, "all methods but RPBE": {"on_each_member's_sign": {"agree": 2, "disagree": 0}, "on_each_pair's_order": {"agree": 1, "disagree": 0}}, "all methods": {"on_each_member's_sign": {"agree": 1, "disagree": 1}, "on_each_pair's_order": {"agree": 1, "disagree": 0}}, "HSE06-D3(BJ) against r²SCAN+rVV10": {"on_each_member's_sign": {"agree": 2, "disagree": 0}, "on_each_pair's_order": {"agree": 1, "disagree": 0}, "mean_difference": -0.015, "mean_absolute_difference_as_percent_of_the_mean_size": 6.8, "mean_absolute_difference_in_changes_between_members_as_percent_of_their_mean_size": 6.8}, "rev-vdW-DF2 against r²SCAN+rVV10": {"on_each_member's_sign": {"agree": 2, "disagree": 0}, "on_each_pair's_order": {"agree": 1, "disagree": 0}, "mean_difference": 0.27, "mean_absolute_difference_as_percent_of_the_mean_size": 23.4, "mean_absolute_difference_in_changes_between_members_as_percent_of_their_mean_size": 23.4}, "RPBE against r²SCAN+rVV10": {"on_each_member's_sign": {"agree": 1, "disagree": 1}, "on_each_pair's_order": {"agree": 1, "disagree": 0}, "mean_difference": 1.46, "mean_absolute_difference_as_percent_of_the_mean_size": 81.8, "mean_absolute_difference_in_changes_between_members_as_percent_of_their_mean_size": 81.8}}}]}